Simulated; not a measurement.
{"formula": "Ag2Al2Se3S", "space_group": "C2", "property": "surface energy and band edges", "of": {"face": "(0 0 1)", "terminations": ["Se, with Al at 0.51 Å beneath it as cut", "Ag, with Se at 0.82 Å beneath it as cut"]}, "method": {"name": "r²SCAN on a slab, with HSE06 for the band edges that are marked so", "program": "dft", "known_error": "In our tests on ten faces, ionisation energies were on average 0.4 eV off in HSE06 and 0.8 in r²SCAN, and up to 1.1 and 1.7 too low (MgO), and seven faces' affinities 0.3 and 0.4 eV off on average, and up to 0.9 and 1.2; the surface energy is untested."}, "notes": ["The band edges are the crystal's own, and leave out the face's states in the gap, which either side may hold.", "The cut breaks 5.5 Ag–Se (2.65 to 2.69 Å), 2.7 Ag–S (2.55 Å) and 2.7 Al–Se (2.39 Å) bonds per nm², for the two new faces together.", "The slab's two sides differ, so its energy and stress are their means, and any pair of numbers is in the order of the terminations.", "The slab is bare and stoichiometric. A learned potential (PET-OMat) chose its cut and starting positions, from which r²SCAN relaxed it, with its middle held. A reconstruction may have been missed.", "The remaining notes are on the crystal's structure and ground state.", "r²SCAN puts Cu's and Ag's filled d levels too high, so such a compound's gap is typically 0.6 to 1.1 eV too narrow, and can close."], "caution": "Some of these results are doubtful; see the notes after them.", "structure": {"cell": {"a": 12.223, "b": 5.982, "c": 5.883, "beta": 118.28}, "sites": [["Ag", "4c", 0.1158, 0, 0.8415], ["Al", "4c", 0.1233, 0.489, 0.3775], ["Se", "2a", 0, 0.7069, 0], ["Se", "4c", 0.2539, 0.7348, 0.7204], ["S", "2b", 0, 0.296, 0.5]], "relaxed_in": "r²SCAN", "starting_structure": "a calculated one from the Open Quantum Materials Database", "slab": {"atoms": 32, "thickness_A": 20.7, "surface_cell": {"a": 5.98, "b": 6.8, "gamma": 116.1}}}, "values": {"mean_surface_energy_J_per_m2": 0.44, "ionisation_energy_eV": [6.12, 5.87], "electron_affinity_eV": [4.16, 3.9], "ionisation_energy_hse06_eV": [6.54, 6.25], "electron_affinity_hse06_eV": [4.04, 3.75], "filled_surface_states_above_valence_top_eV": 0.13, "mean_tensile_surface_stress_averaged_over_directions_N_per_m": 0.1, "outer_atoms_move_out_from_slab_middle_A": [{"Se": -0.03}, {"Ag": -1.02}]}, "ground_state": {"method": "r²SCAN", "program": "dft", "energy_above_hull_meV_per_atom": 3, "magnetic_order": "none"}, "notes_on_the_results": {"notes": ["Relaxing moves Ag atoms by up to 1.2 Å, so the values are of a face that has rearranged, and may no longer end as it was cut."]}, "run_times": {"this_property": ["The learned potential PET-OMat, first guess at the structure, which DFT may not use (8 atoms): 9 s on 4 vCPUs (AMD EPYC).", "The learned potential PET-OMat, screening and relaxations of candidate slabs, 3 runs (at most 128 atoms): from 63 s (1 face) to 8.3 min (15 faces) on 16 vCPUs (AMD EPYC), summing to 11 min.", "r²SCAN single point, 12 runs (12 k-points, cell with vacuum): from 16 s (24 atoms) to 35 s (32 atoms) on 16 vCPUs (AMD EPYC), summing to 4.7 min.", "r²SCAN single point, 7 runs: from 14 s (8 atoms, 60 k-points) to 27 s (24 atoms, 6 k-points, cell with vacuum) on 4 vCPUs (AMD EPYC), summing to 2.5 min.", "r²SCAN relaxation in a fixed cell, 8 runs (9 k-points, cell with vacuum): from 23 s (24 atoms, 5 steps) to 42 s (32 atoms, 5 steps) on 16 vCPUs (AMD EPYC), summing to 4.3 min.", "r²SCAN single point with band energies, 4 runs (32 atoms, 12 k-points, bands at 29 k-points, cell with vacuum): 63 to 77 s each on 16 vCPUs (AMD EPYC), summing to 4.8 min.", "r²SCAN single point with band energies, 2 runs (8 atoms, bands at 1 k-point): 11 s (42 k-points) and 12 s (60 k-points) on 4 vCPUs (AMD EPYC).", "HSE06 single point with band energies (8 atoms, 60 k-points, bands at 3 k-points): 26 s on 16 vCPUs (AMD EPYC).", "HSE06 single point, 4 runs (24 atoms, 6 k-points, cell with vacuum): 5.8 to 6.8 min each on 16 vCPUs (AMD EPYC), summing to 25 min.", "Together these used 13 vCPU-hours.", "These runs were for 4 cuts of its faces together."]}}